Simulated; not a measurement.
{"formula": "Rh4In3Ga", "space_group": "P4/mmm", "property": "surface energy and work function", "of": {"face": "(0 0 1)", "terminations": ["half a plane of In, with Rh at 1.70 Å beneath it as cut", "half a plane of In, with Rh at 1.77 Å and Ga at 3.22 Å beneath it as cut"]}, "method": {"name": "r²SCAN on a slab", "program": "dft", "known_error": "In our r²SCAN tests, work functions were 0.2 eV too low on average and up to 0.7 (37 faces of 16 crystals), and five elements' mean surface energies within 21% of measurement; compounds' are untested."}, "notes": ["The surface stress is rough: in our test on one face of a metal, it went from 0.8 to 1.9 N/m with the mesh and the thickness.", "The cut leaves half of one plane on each side, and a face that ends in a whole plane can have very different values.", "The cut breaks 42.4 Rh–In (2.76 to 2.80 Å) and 21.2 In–In (3.07 Å) bonds per nm², for the two new faces together.", "The slab's two sides differ, so its energy and stress are their means, and any pair of numbers is in the order of the terminations.", "The slab is bare and stoichiometric. A learned potential (PET-OMat) chose its cut and starting positions, from which r²SCAN relaxed it, with its middle held. A reconstruction may have been missed, and no other thickness was tried."], "structure": {"cell": {"a": 3.071, "c": 13.34}, "sites": [["Rh", "2g", 0, 0, 0.1311], ["Rh", "2g", 0, 0, 0.3913], ["In", "1c", 0.5, 0.5, 0], ["In", "2h", 0.5, 0.5, 0.2584], ["Ga", "1d", 0.5, 0.5, 0.5]], "relaxed_in": "r²SCAN", "starting_structure": "a calculated one from the Alexandria database", "slab": {"atoms": 16, "thickness_A": 13.3, "surface_cell": {"a": 4.34, "b": 4.34, "gamma": 90.0}}}, "values": {"mean_surface_energy_J_per_m2": 1.59, "work_function_eV": [3.9, 3.93], "mean_tensile_surface_stress_averaged_over_directions_N_per_m": 0.7, "outer_atoms_move_out_from_slab_middle_A": [{"In": -0.3}, {"In": -0.22}]}, "ground_state": {"method": "r²SCAN", "program": "dft", "energy_above_hull_meV_per_atom": 6, "magnetic_order": "none"}, "notes_on_the_results": {"notes": ["Another cut of this face gives 1.62 J/m²."]}, "run_times": {"this_property": ["The learned potential PET-OMat, first guess at the structure, which DFT may not use (8 atoms): 12 s on 4 vCPUs (AMD EPYC).", "The learned potential PET-OMat, screening and relaxations of candidate slabs, 3 runs (at most 112 atoms): from 19 s (1 face) to 2.6 min (15 faces) on 16 vCPUs (AMD EPYC), summing to 3.5 min.", "r²SCAN relaxation in a fixed cell, 4 runs (cell with vacuum): from 11 s (16 atoms, 81 k-points, 4 steps) to 45 s (40 atoms, 24 k-points, 4 steps) on 16 vCPUs (AMD EPYC), summing to 1.7 min.", "r²SCAN single point, 4 runs: from 15 s (16 atoms, 845 k-points) to 58 s (40 atoms, 54 k-points, cell with vacuum) on 16 vCPUs (AMD EPYC), summing to 2.5 min.", "r²SCAN single point, 3 runs: from 44 s to 54 s (both of those: 16 atoms, 169 k-points, cell with vacuum) on 4 vCPUs (AMD EPYC), summing to 2.4 min.", "Together these used 2.2 vCPU-hours.", "These runs were for 4 cuts of its faces together."]}}